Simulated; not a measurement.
{"material": "amorphous Y₀.₆Al₀.₄O₀.₉₁N₀.₃₉ on Si", "family": "amorphous insulators on silicon, germanium and other cubic channels", "design": {"channel": "Si", "host": "Y", "guest": "Al", "share": 0.4, "nitrogen": 0.3}, "what": "one periodic stack of amorphous Y₀.₆Al₀.₄O₀.₉₁N₀.₃₉ and Si(001), with two interfaces", "formula": "Al21Y32N25O58Si88", "method": "A stack is periodic, with two abrupt interfaces on Si(001), and has no native oxide, interlayer, hydrogen or fixed charge. The insulator has just enough extra anions to take the electrons of the faces' cut bonds. The insulator was melted and quenched between the faces by the learned potential PET-MAD, with every mass set to 25 u, under restraints that keep the channel whole, its back bonds free of anions, the anions apart and the film unpolarised. Then r²SCAN relaxed it for up to about eight steps at one k-point, with the channel's inner planes held, and lined up the two sides by the potentials at their atoms. The insulator's edges are medians over 6 cells of the glass alone, which PET-MAD quenched and r²SCAN relaxed. They are from PBE0 with 1/ε∞ of exact exchange, in one snapshot of PET-MAD's zero-point and 300 K vibrations. The channel's edges are HSE06's at r²SCAN's lattice, with the valence edge raised as spin–orbit coupling raises r²SCAN's. The code is our DFT code, but for the channel's lattice and spin–orbit shift and the glass's ε∞, which are VASP's.", "check_against_measurements": {"summary": "This method failed its check, against internal photoemission from one group on 12 channels and photoemission from seven groups on silicon. Between channels, a change in the insulator's conduction edge over the channel's valence edge was 0.68 eV off (root mean square), where 0.5 was allowed and predicting no change gives 0.70. A change of insulator was 0.69 eV off for electrons, against 0.64, and 0.87 for holes, against 0.92. Without silica, both were about twice as far off as predicting no change. Against internal photoemission, the conduction edges of insulators other than silica lay 0.5 eV too low on silicon, on average, and 0.5 eV too high on germanium. Barriers for holes were 0.7 eV too high on average, and Al₂O₃'s and HfO₂'s on silicon 0.9 to 2.3 eV too high. Nine of the alloy channels weren't compared, SiGe among them. The channel's gap, which the barrier for electrons subtracts, is unchecked, as are the density, the permittivity and the bonds.", "properties": {}}, "caveats": ["The potential feels no long-range field, and it sets where the ions near the interface end up, and so the interface's dipole. Melting eight pairs again in r²SCAN moved their mean barriers by up to 0.7 eV, and the standard errors leave that out.", "A stack has a gap if r²SCAN gives it over 0.3 eV at its one k-point. The others are averaged in, and the mean is unsound if they are the majority.", "By our own rule, a cell is partly crystallised if its cations' strongest Bragg peak is over half a perfect crystal's. Glassy ones have 0.15 to 0.4 of it, and some lie between.", "The hybrid's gaps of these glasses can miss those of real films by about 2 eV either way. Silica's is 9.9 eV against a measured 8.9 (Afanas'ev and Stesmans, 2000)."], "against_photoemission": "This very pair wasn't compared. In the check's Y₂O₃ on Si, the insulator's conduction edge over the channel's valence edge is 0.13 eV below the median of 2 series of measurements (whose values span 0.4 eV), and the barrier for holes is 0.14 eV below the median of 2 series of measurements (whose values span 0.8 eV). Nitrogen moves the valence edge, and this design may miss by another amount.", "this_stack": {"electron_barrier_ev": 1.681, "hole_barrier_ev": 1.493, "r2scan_gap_at_one_k_point_ev": 0.301}, "mean_of_all_stacks": {"electron_barrier_ev": 1.433, "hole_barrier_ev": 1.738, "percent_with_a_gap": 60.0}, "partly_crystallised": false, "strongest_bragg_peak_of_the_cations": 0.268, "mean_atom_of_the_channel_faces": {"bonds_to_insulator_anions": 1.875, "bonds_to_insulator_cations": 0.062, "bonds_along_the_face": 0.125, "share_with_under_four_bonds": 0.0}, "largest_force_left_ev_angstrom": 0.095, "quench_ps": 14.1, "structure_from_learned_potential": {"lattice_angstrom": [[10.88, 0.0, 0.0], [0.0, 10.88, 0.0], [0.0, 0.0, 31.766]], "sites_fractional": [["Si", 0.0258, 0.0156, 0.4322], ["Si", 0.235, 0.2388, 0.4263], ["Si", 0.9687, 0.4657, 0.426], ["Si", 0.2854, 0.7702, 0.4248], ["Si", 0.4913, 0.9845, 0.4283], ["Si", 0.8023, 0.2995, 0.43], ["Si", 0.5296, 0.5098, 0.431], ["Si", 0.7348, 0.7282, 0.4362], ["Si", 0.1233, 0.3763, 0.3838], ["Si", 0.3837, 0.1303, 0.386], ["Si", 0.1288, 0.8736, 0.3863], ["Si", 0.3885, 0.6203, 0.3852], ["Si", 0.6419, 0.3804, 0.3853], ["Si", 0.8807, 0.1282, 0.3895], ["Si", 0.6329, 0.8709, 0.3875], ["Si", 0.8717, 0.6248, 0.3872], ["Si", 0.0, 0.2474, 0.3423], ["Si", 0.2527, 0.003, 0.3434], ["Si", 0.9998, 0.75, 0.3443], ["Si", 0.2535, 0.5026, 0.3432], ["Si", 0.5076, 0.256, 0.3436], ["Si", 0.7534, 0.0026, 0.3451], ["Si", 0.5052, 0.7524, 0.3426], ["Si", 0.7545, 0.5055, 0.3411], ["Si", 0.125, 0.125, 0.2997], ["Si", 0.375, 0.375, 0.2997], ["Si", 0.125, 0.625, 0.2997], ["Si", 0.375, 0.875, 0.2997], ["Si", 0.625, 0.125, 0.2997], ["Si", 0.875, 0.375, 0.2997], ["Si", 0.625, 0.625, 0.2997], ["Si", 0.875, 0.875, 0.2997], ["Si", 0.0, 0.0, 0.2569], ["Si", 0.25, 0.25, 0.2569], ["Si", 0.0, 0.5, 0.2569], ["Si", 0.25, 0.75, 0.2569], ["Si", 0.5, 0.0, 0.2569], ["Si", 0.75, 0.25, 0.2569], ["Si", 0.5, 0.5, 0.2569], ["Si", 0.75, 0.75, 0.2569], ["Si", 0.125, 0.375, 0.2141], ["Si", 0.375, 0.125, 0.2141], ["Si", 0.125, 0.875, 0.2141], ["Si", 0.375, 0.625, 0.2141], ["Si", 0.625, 0.375, 0.2141], ["Si", 0.875, 0.125, 0.2141], ["Si", 0.625, 0.875, 0.2141], ["Si", 0.875, 0.625, 0.2141], ["Si", 0.0, 0.25, 0.1712], ["Si", 0.25, 0.0, 0.1712], ["Si", 0.0, 0.75, 0.1712], ["Si", 0.25, 0.5, 0.1712], ["Si", 0.5, 0.25, 0.1712], ["Si", 0.75, 0.0, 0.1712], ["Si", 0.5, 0.75, 0.1712], ["Si", 0.75, 0.5, 0.1712], ["Si", 0.125, 0.125, 0.1284], ["Si", 0.375, 0.375, 0.1284], ["Si", 0.125, 0.625, 0.1284], ["Si", 0.375, 0.875, 0.1284], ["Si", 0.625, 0.125, 0.1284], ["Si", 0.875, 0.375, 0.1284], ["Si", 0.625, 0.625, 0.1284], ["Si", 0.875, 0.875, 0.1284], ["Si", 0.9905, 0.0058, 0.0838], ["Si", 0.2452, 0.2533, 0.0838], ["Si", 0.0035, 0.4978, 0.0867], ["Si", 0.2449, 0.7544, 0.0869], ["Si", 0.4971, 0.0016, 0.0845], ["Si", 0.7426, 0.2516, 0.0845], ["Si", 0.4966, 0.5005, 0.0846], ["Si", 0.7456, 0.756, 0.0848], ["Si", 0.1223, 0.379, 0.0392], ["Si", 0.3611, 0.119, 0.0416], ["Si", 0.1115, 0.8703, 0.0439], ["Si", 0.3667, 0.6288, 0.0442], ["Si", 0.6108, 0.3687, 0.0398], ["Si", 0.8564, 0.1253, 0.0387], ["Si", 0.6226, 0.8816, 0.039], ["Si", 0.8756, 0.6243, 0.0476], ["Si", 0.9621, 0.2786, 0.0011], ["Si", 0.2466, 0.9744, 0.0], ["Si", 0.0102, 0.7232, 0.0011], ["Si", 0.2252, 0.5349, 0.9982], ["Si", 0.4964, 0.2186, 0.9964], ["Si", 0.7102, 0.0258, 0.9886], ["Si", 0.4715, 0.7708, 0.0018], ["Si", 0.7648, 0.4884, 0.007], ["O", 0.0134, 0.168, 0.6168], ["O", 0.245, 0.7063, 0.4697], ["O", 0.7914, 0.7157, 0.7315], ["O", 0.3642, 0.8772, 0.9867], ["Y", 0.5127, 0.3772, 0.7054], ["N", 0.0381, 0.7188, 0.5246], ["Al", 0.1097, 0.7445, 0.6642], ["O", 0.973, 0.4536, 0.5905], ["O", 0.2901, 0.2891, 0.8127], ["O", 0.415, 0.6566, 0.8367], ["N", 0.9999, 0.1487, 0.8708], ["Y", 0.5305, 0.5052, 0.9372], ["O", 0.7472, 0.2667, 0.4764], ["O", 0.7426, 0.3484, 0.7192], ["O", 0.7747, 0.0489, 0.6531], ["O", 0.0647, 0.6964, 0.6106], ["O", 0.5515, 0.9609, 0.8055], ["O", 0.7427, 0.5721, 0.6118], ["Y", 0.6966, 0.9402, 0.5234], ["Y", 0.7203, 0.8625, 0.7739], ["O", 0.301, 0.0254, 0.5363], ["Y", 0.7145, 0.5347, 0.7543], ["O", 0.4003, 0.4232, 0.8821], ["O", 0.6469, 0.1185, 0.8726], ["O", 0.6261, 0.6224, 0.4455], ["N", 0.473, 0.4975, 0.7659], ["O", 0.4112, 0.0914, 0.8942], ["N", 0.0681, 0.5909, 0.6888], ["O", 0.7088, 0.5724, 0.9693], ["Y", 0.2598, 0.5586, 0.7141], ["Al", 0.1217, 0.7919, 0.5681], ["O", 0.9432, 0.7806, 0.9583], ["Al", 0.0497, 0.4913, 0.6432], ["O", 0.3124, 0.3444, 0.7001], ["Y", 0.269, 0.4949, 0.8317], ["Al", 0.2827, 0.0163, 0.5924], ["O", 0.6232, 0.3306, 0.9148], ["Al", 0.4653, 0.6576, 0.7829], ["O", 0.5155, 0.2303, 0.7541], ["N", 0.7188, 0.3629, 0.8249], ["Y", 0.986, 0.0184, 0.9299], ["Al", 0.6855, 0.1446, 0.6165], ["O", 0.262, 0.7963, 0.8858], ["N", 0.5927, 0.1173, 0.9698], ["Y", 0.3019, 0.1872, 0.7506], ["O", 0.9961, 0.2202, 0.9549], ["Y", 0.3748, 0.85, 0.5122], ["N", 0.0055, 0.9841, 0.4836], ["Al", 0.5426, 0.9003, 0.596], ["N", 0.0045, 0.8728, 0.6831], ["Y", 0.3971, 0.8957, 0.9157], ["N", 0.8521, 0.1177, 0.7608], ["Al", 0.3425, 0.4003, 0.5043], ["O", 0.1999, 0.6221, 0.7769], ["Y", 0.9321, 0.3167, 0.7384], ["O", 0.2769, 0.7576, 0.5613], ["Y", 0.8795, 0.6646, 0.5708], ["O", 0.0585, 0.2802, 0.5445], ["N", 0.8663, 0.8711, 0.5635], ["N", 0.1215, 0.6344, 0.9783], ["O", 0.5133, 0.7268, 0.9542], ["Y", 0.2054, 0.8077, 0.8162], ["N", 0.2689, 0.002, 0.8024], ["Al", 0.4141, 0.9498, 0.7744], ["O", 0.8641, 0.3877, 0.9889], ["Al", 0.628, 0.9698, 0.8537], ["O", 0.7887, 0.2625, 0.5942], ["Y", 0.9869, 0.6745, 0.7456], ["Al", 0.9271, 0.8551, 0.8437], ["O", 0.1334, 0.9447, 0.589], ["O", 0.7811, 0.9614, 0.9485], ["O", 0.9658, 0.3655, 0.6692], ["Y", 0.9172, 0.5369, 0.8414], ["Y", 0.0189, 0.0, 0.7428], ["O", 0.5833, 0.8328, 0.8811], ["Al", 0.9445, 0.2804, 0.5851], ["N", 0.2299, 0.5012, 0.53], ["O", 0.4266, 0.3097, 0.5425], ["N", 0.2825, 0.7136, 0.6677], ["N", 0.6567, 0.5757, 0.8866], ["Al", 0.1378, 0.6098, 0.497], ["O", 0.2627, 0.2739, 0.4761], ["Al", 0.6002, 0.6137, 0.6358], ["Y", 0.2251, 0.1369, 0.8553], ["Y", 0.425, 0.3055, 0.6091], ["O", 0.2845, 0.1608, 0.617], ["O", 0.5516, 0.0447, 0.4719], ["N", 0.63, 0.928, 0.7182], ["Y", 0.7484, 0.8398, 0.6745], ["O", 0.6313, 0.5401, 0.6859], ["Y", 0.1529, 0.2475, 0.6586], ["Al", 0.9375, 0.8429, 0.5058], ["O", 0.6247, 0.6921, 0.7999], ["Al", 0.5715, 0.6818, 0.8539], ["O", 0.1865, 0.0009, 0.9539], ["O", 0.1078, 0.183, 0.7251], ["Al", 0.551, 0.1783, 0.9146], ["N", 0.3826, 0.8813, 0.4419], ["O", 0.8809, 0.7186, 0.873], ["O", 0.1074, 0.5733, 0.8612], ["Al", 0.7211, 0.4103, 0.8804], ["O", 0.7865, 0.9431, 0.8396], ["N", 0.999, 0.8386, 0.7922], ["Y", 0.52, 0.3356, 0.8124], ["O", 0.0351, 0.5184, 0.4675], ["N", 0.7945, 0.7947, 0.4784], ["O", 0.3974, 0.9366, 0.6185], ["Al", 0.1309, 0.4172, 0.5655], ["Al", 0.3106, 0.361, 0.9234], ["O", 0.3805, 0.0199, 0.7245], ["O", 0.3109, 0.4879, 0.9582], ["O", 0.0416, 0.8938, 0.8806], ["Y", 0.9522, 0.981, 0.6197], ["Y", 0.0943, 0.7126, 0.9108], ["O", 0.1736, 0.3161, 0.9009], ["Y", 0.3102, 0.6091, 0.6046], ["O", 0.4235, 0.2748, 0.9534], ["N", 0.5943, 0.2551, 0.6512], ["N", 0.1977, 0.4273, 0.62], ["Y", 0.762, 0.3977, 0.649], ["O", 0.1344, 0.1279, 0.4381], ["O", 0.5447, 0.8272, 0.5448], ["N", 0.4731, 0.4184, 0.4684], ["O", 0.4784, 0.5111, 0.6196], ["N", 0.5837, 0.7806, 0.6371], ["Y", 0.4306, 0.8596, 0.6834], ["Y", 0.7468, 0.7385, 0.9284], ["Y", 0.6772, 0.1281, 0.7158], ["Y", 0.5612, 0.2401, 0.4966], ["O", 0.4009, 0.7893, 0.7597], ["N", 0.9134, 0.501, 0.7735], ["Y", 0.1427, 0.1223, 0.5115], ["Al", 0.0108, 0.2871, 0.9031], ["O", 0.8904, 0.3951, 0.8912], ["Y", 0.823, 0.166, 0.8314], ["N", 0.615, 0.05, 0.5768]]}, "structure_after_r2scan": {"lattice_angstrom": [[10.88, 0.0, 0.0], [0.0, 10.88, 0.0], [0.0, 0.0, 31.766]], "sites_fractional": [["Si", 0.0263, 0.0156, 0.4331], ["Si", 0.2351, 0.2375, 0.4272], ["Si", 0.9682, 0.4649, 0.4271], ["Si", 0.2856, 0.7693, 0.4253], ["Si", 0.4919, 0.984, 0.4287], ["Si", 0.8009, 0.2992, 0.431], ["Si", 0.5301, 0.5101, 0.4321], ["Si", 0.7342, 0.7293, 0.436], ["Si", 0.1232, 0.3766, 0.3843], ["Si", 0.3836, 0.1303, 0.386], ["Si", 0.128, 0.8737, 0.3863], ["Si", 0.3884, 0.6183, 0.3851], ["Si", 0.6411, 0.3785, 0.3855], ["Si", 0.8792, 0.1286, 0.3898], ["Si", 0.6334, 0.871, 0.3866], ["Si", 0.8733, 0.6239, 0.3873], ["Si", 0.0001, 0.2472, 0.3429], ["Si", 0.2527, 0.0025, 0.3439], ["Si", 0.9995, 0.7498, 0.3443], ["Si", 0.2528, 0.5019, 0.3433], ["Si", 0.5071, 0.2558, 0.3438], ["Si", 0.754, 0.0027, 0.345], ["Si", 0.5045, 0.7517, 0.3431], ["Si", 0.7539, 0.5052, 0.3418], ["Si", 0.125, 0.125, 0.2997], ["Si", 0.375, 0.375, 0.2997], ["Si", 0.125, 0.625, 0.2997], ["Si", 0.375, 0.875, 0.2997], ["Si", 0.625, 0.125, 0.2997], ["Si", 0.875, 0.375, 0.2997], ["Si", 0.625, 0.625, 0.2997], ["Si", 0.875, 0.875, 0.2997], ["Si", 0.0, 0.0, 0.2569], ["Si", 0.25, 0.25, 0.2569], ["Si", 0.0, 0.5, 0.2569], ["Si", 0.25, 0.75, 0.2569], ["Si", 0.5, 0.0, 0.2569], ["Si", 0.75, 0.25, 0.2569], ["Si", 0.5, 0.5, 0.2569], ["Si", 0.75, 0.75, 0.2569], ["Si", 0.125, 0.375, 0.2141], ["Si", 0.375, 0.125, 0.2141], ["Si", 0.125, 0.875, 0.2141], ["Si", 0.375, 0.625, 0.2141], ["Si", 0.625, 0.375, 0.2141], ["Si", 0.875, 0.125, 0.2141], ["Si", 0.625, 0.875, 0.2141], ["Si", 0.875, 0.625, 0.2141], ["Si", 0.0, 0.25, 0.1712], ["Si", 0.25, 0.0, 0.1712], ["Si", 0.0, 0.75, 0.1712], ["Si", 0.25, 0.5, 0.1712], ["Si", 0.5, 0.25, 0.1712], ["Si", 0.75, 0.0, 0.1712], ["Si", 0.5, 0.75, 0.1712], ["Si", 0.75, 0.5, 0.1712], ["Si", 0.125, 0.125, 0.1284], ["Si", 0.375, 0.375, 0.1284], ["Si", 0.125, 0.625, 0.1284], ["Si", 0.375, 0.875, 0.1284], ["Si", 0.625, 0.125, 0.1284], ["Si", 0.875, 0.375, 0.1284], ["Si", 0.625, 0.625, 0.1284], ["Si", 0.875, 0.875, 0.1284], ["Si", 0.9915, 0.005, 0.0841], ["Si", 0.2457, 0.2528, 0.0841], ["Si", 0.0044, 0.4972, 0.0868], ["Si", 0.2457, 0.7537, 0.0871], ["Si", 0.4972, 0.0009, 0.0846], ["Si", 0.7435, 0.2509, 0.0847], ["Si", 0.4975, 0.4999, 0.0848], ["Si", 0.7461, 0.7555, 0.0851], ["Si", 0.1237, 0.3781, 0.0391], ["Si", 0.3609, 0.1183, 0.0417], ["Si", 0.1114, 0.8687, 0.0442], ["Si", 0.3678, 0.6274, 0.0446], ["Si", 0.6113, 0.3681, 0.0401], ["Si", 0.8579, 0.1235, 0.039], ["Si", 0.6231, 0.8802, 0.0392], ["Si", 0.876, 0.624, 0.048], ["Si", 0.9626, 0.2775, 0.0015], ["Si", 0.2472, 0.9722, 0.0003], ["Si", 0.0118, 0.721, 0.0012], ["Si", 0.2276, 0.5339, 0.9987], ["Si", 0.4984, 0.2173, 0.9971], ["Si", 0.7121, 0.0236, 0.9894], ["Si", 0.4713, 0.77, 0.0021], ["Si", 0.7658, 0.4875, 0.0075], ["O", 0.0138, 0.1684, 0.6176], ["O", 0.2456, 0.7041, 0.4696], ["O", 0.7953, 0.7173, 0.7317], ["O", 0.3651, 0.8767, 0.9867], ["Y", 0.5151, 0.3788, 0.7054], ["N", 0.0396, 0.7192, 0.5247], ["Al", 0.1113, 0.7459, 0.6645], ["O", 0.9751, 0.4543, 0.5915], ["O", 0.2934, 0.2901, 0.8134], ["O", 0.4203, 0.6528, 0.8375], ["N", 0.0019, 0.1489, 0.8704], ["Y", 0.5324, 0.5038, 0.9372], ["O", 0.7457, 0.2643, 0.4771], ["O", 0.744, 0.3501, 0.719], ["O", 0.774, 0.0482, 0.6523], ["O", 0.0674, 0.7021, 0.6108], ["O", 0.5555, 0.9621, 0.806], ["O", 0.7436, 0.5727, 0.6117], ["Y", 0.6984, 0.9399, 0.5239], ["Y", 0.7242, 0.8653, 0.7735], ["O", 0.3037, 0.0265, 0.5356], ["Y", 0.7164, 0.5371, 0.7535], ["O", 0.4022, 0.4214, 0.883], ["O", 0.6502, 0.1143, 0.8742], ["O", 0.6253, 0.6243, 0.4452], ["N", 0.4788, 0.4996, 0.7655], ["O", 0.414, 0.0902, 0.8956], ["N", 0.0707, 0.592, 0.6889], ["O", 0.7104, 0.5719, 0.9698], ["Y", 0.2628, 0.5592, 0.7145], ["Al", 0.1242, 0.7943, 0.5677], ["O", 0.9442, 0.7774, 0.9586], ["Al", 0.0526, 0.489, 0.6444], ["O", 0.3139, 0.3452, 0.7003], ["Y", 0.2711, 0.4953, 0.8327], ["Al", 0.2842, 0.0179, 0.5918], ["O", 0.6258, 0.3284, 0.9155], ["Al", 0.4691, 0.6583, 0.7837], ["O", 0.5173, 0.2326, 0.7544], ["N", 0.7218, 0.3577, 0.8257], ["Y", 0.9868, 0.017, 0.9296], ["Al", 0.6859, 0.1456, 0.6159], ["O", 0.265, 0.7949, 0.8857], ["N", 0.5951, 0.1163, 0.9711], ["Y", 0.3046, 0.1877, 0.7515], ["O", 0.9965, 0.2187, 0.9553], ["Y", 0.3762, 0.8495, 0.5125], ["N", 0.0069, 0.9836, 0.4843], ["Al", 0.5435, 0.9016, 0.5959], ["N", 0.0052, 0.8748, 0.6826], ["Y", 0.402, 0.8923, 0.9154], ["N", 0.8504, 0.1134, 0.7605], ["Al", 0.3436, 0.4001, 0.5052], ["O", 0.205, 0.6216, 0.7775], ["Y", 0.9313, 0.316, 0.7391], ["O", 0.2788, 0.7585, 0.5612], ["Y", 0.8837, 0.664, 0.5725], ["O", 0.059, 0.2809, 0.5453], ["N", 0.8652, 0.869, 0.5633], ["N", 0.1243, 0.634, 0.9791], ["O", 0.5133, 0.7252, 0.9546], ["Y", 0.2095, 0.8093, 0.8161], ["N", 0.2743, 0.0041, 0.8037], ["Al", 0.418, 0.9509, 0.7752], ["O", 0.8656, 0.3876, 0.9894], ["Al", 0.632, 0.9669, 0.8542], ["O", 0.7899, 0.2628, 0.594], ["Y", 0.9905, 0.6728, 0.7462], ["Al", 0.9307, 0.8539, 0.8437], ["O", 0.1341, 0.9484, 0.5874], ["O", 0.7824, 0.9595, 0.9493], ["O", 0.9683, 0.3645, 0.6701], ["Y", 0.9172, 0.5354, 0.8421], ["Y", 0.0189, 1.0, 0.7427], ["O", 0.5873, 0.83, 0.8814], ["Al", 0.9458, 0.281, 0.586], ["N", 0.2308, 0.5012, 0.5306], ["O", 0.4262, 0.3097, 0.5436], ["N", 0.2842, 0.7157, 0.6686], ["N", 0.6616, 0.5722, 0.8865], ["Al", 0.1386, 0.6089, 0.4977], ["O", 0.2646, 0.2729, 0.4766], ["Al", 0.6012, 0.6149, 0.6358], ["Y", 0.2289, 0.137, 0.8561], ["Y", 0.4228, 0.3081, 0.6104], ["O", 0.284, 0.1613, 0.6169], ["O", 0.5542, 0.043, 0.4719], ["N", 0.6317, 0.9274, 0.7179], ["Y", 0.7505, 0.8391, 0.6744], ["O", 0.6353, 0.5412, 0.6854], ["Y", 0.1539, 0.2461, 0.6597], ["Al", 0.9381, 0.842, 0.506], ["O", 0.6288, 0.6936, 0.8003], ["Al", 0.5767, 0.6793, 0.8541], ["O", 0.1837, 0.9995, 0.9549], ["O", 0.1092, 0.1828, 0.7263], ["Al", 0.5541, 0.1761, 0.9154], ["N", 0.3837, 0.8802, 0.4409], ["O", 0.8847, 0.7178, 0.8729], ["O", 0.1082, 0.5712, 0.8618], ["Al", 0.7242, 0.4062, 0.881], ["O", 0.7903, 0.9411, 0.8401], ["N", 0.0038, 0.8389, 0.7922], ["Y", 0.5227, 0.3387, 0.8123], ["O", 0.0344, 0.5167, 0.4686], ["N", 0.7957, 0.7962, 0.4775], ["O", 0.3982, 0.9379, 0.6182], ["Al", 0.1323, 0.4174, 0.5663], ["Al", 0.3127, 0.3594, 0.9243], ["O", 0.3837, 0.0206, 0.7254], ["O", 0.3137, 0.4866, 0.9589], ["O", 0.0441, 0.8925, 0.8808], ["Y", 0.9528, 0.9812, 0.6195], ["Y", 0.0969, 0.7111, 0.9107], ["O", 0.1756, 0.3144, 0.9022], ["Y", 0.3104, 0.612, 0.6058], ["O", 0.426, 0.2741, 0.9544], ["N", 0.5954, 0.2546, 0.6512], ["N", 0.2002, 0.4268, 0.6206], ["Y", 0.7631, 0.3984, 0.6491], ["O", 0.1349, 0.1266, 0.4385], ["O", 0.5457, 0.8277, 0.5448], ["N", 0.4758, 0.419, 0.4698], ["O", 0.4775, 0.5125, 0.6212], ["N", 0.5852, 0.7822, 0.6368], ["Y", 0.4318, 0.8618, 0.6833], ["Y", 0.7506, 0.7363, 0.9284], ["Y", 0.676, 0.1273, 0.715], ["Y", 0.5604, 0.2367, 0.4986], ["O", 0.4018, 0.7905, 0.7617], ["N", 0.9155, 0.5004, 0.774], ["Y", 0.1422, 0.1227, 0.5127], ["Al", 0.0127, 0.2859, 0.9035], ["O", 0.8927, 0.3946, 0.8926], ["Y", 0.8233, 0.1632, 0.8316], ["N", 0.6154, 0.0509, 0.5761]]}, "definitions": "The barrier for holes is the channel's valence edge less the insulator's, and that for electrons is the insulator's conduction edge less the channel's. By our own rule, the glass's valence edge passes over one filled level for every 20 anions, which in oxides usually puts it 0.2 to 0.7 eV under the highest, and with nitrogen can put it further. Its conduction edge passes over up to as many empty levels that are spread over fewer than ten atoms.", "run_times": ["r²SCAN and HSE06 on the channel's crystal in our DFT code (8 atoms): 26 s on 16 vCPUs (Intel Xeon).", "melt, quench and vibrations of the glass with PET-MAD, 6 runs (115 atoms): 888 to 2,512 s each on 4 vCPUs (AMD EPYC, Intel Xeon).", "r²SCAN relaxation of the glass in our DFT code, 6 runs (115 atoms): 103 to 400 s each on 16 vCPUs (AMD EPYC, Intel Xeon).", "levels of the glass in our DFT code, once with HSE06 and twice with dielectric-dependent PBE0, 6 runs (115 atoms): 204 to 385 s each on 16 vCPUs (AMD EPYC, Intel Xeon).", "melt and quench of the insulator on the channel with PET-MAD, 10 runs (224 atoms): 1,008 to 1,258 s each on 16 vCPUs (AMD EPYC).", "r²SCAN relaxation of the stack in our DFT code, 10 runs (224 atoms): 82 to 234 s each on 16 vCPUs (AMD EPYC, Intel Xeon)."]}